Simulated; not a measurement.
{"defect": "interstitial O", "place": "1.2 Å from the electrode's outer plane at interface 1", "stack": "amorphous HfO₂ between Ti₃AlC(001) electrodes", "series": ["Interstitial O, in a stack of amorphous HfO₂ between Ti₃AlC(001) electrodes, by its depth", "Interstitial O at the interface, for amorphous HfO₂ between electrodes, by the electrode", "Interstitials at interface 1, in a stack of amorphous HfO₂ between Ti₃AlC(001) electrodes, by the element"], "model": "The clean cell has 285 atoms and an area of 139 Å², with sides of 11.8 and 11.8 Å. It repeats the electrode and the oxide with no vacuum, so it's a shorted capacitor with two interfaces, whose outer planes of metal are 18.5 Å apart. The electrode is 5 atomic planes of cubic antiperovskite Ti₃AlC(001), ending in its planes of Ti and Al, as a stand-in for TiAlC. It has r²SCAN's lattice. The oxide has its exact formula, with no further oxygen for the electrode. So thin a glass lies partly in layers along the electrodes. The learned potential PET-MAD melted the oxide and cooled it over 19 ps to its bulk's density, with springs that kept the electrode whole and the layers from mixing. r²SCAN took the lowest of 3 such stacks, tried 14 local disturbances on it (none of the last round lowered it by over 0.06 eV), and relaxed its atoms and period. It is one model, and a real interface has many structures. A barrier comes from a straight line through the oxide's inner potentials, extended towards the metal, though in a glass they can bend. ", "method": "Plane-wave PAW DFT, with waves that fade out about a cutoff of 510 eV and end at 561, a shifted 2×2×1 k-mesh and 0.2 eV of Gaussian smearing, extrapolated to none. The meta-GGA r²SCAN relaxed all the atoms. The screened hybrid HSE06, the meta-GGA LAK and the GGA PBEsol are single points on its structures. Each functional's last run had a search for lower electronic states, and a free spin unless a note says otherwise. A hybrid gives the oxide the widest gap of these, and is the least suited to the metal. The learned potential PET-MAD tried it in 14 voids of this region, and relaxed 31 more starts around the best. r²SCAN relaxed 5 of the resulting forms. Before r²SCAN's lowest form was chosen, another learned potential relaxed 64 distortions of the best so far, which gave no new form to try. The lattice is the clean stack's. Every formation energy includes r²SCAN's step to a 4×4×1 mesh, which is −0.00 eV. The oxide's band edges are its bulk's in the same functional, lined up by the potential at its inner atoms. A glass's lie in the tails of its bands. The cell is neutral, so any charge on the defect comes from the electrodes, whose Fermi level sets it. Every value is for this cell's 7.2 × 10¹³ defects per cm², with no correction to a lone defect. Inside the oxide that density favours smaller charges, lowers a positive defect's levels and raises a negative one's. No value has vibrations or temperature.", "known_errors": "Against 10 measured barriers for electrons, in stacks with stoichiometric interfaces, HSE06 was 1.34 eV off on average (42% of their size), mostly too low. That failed our check, as it did no better between like cases than predicting no change. Against 8 measured barriers for electrons, in stacks with oxidised interfaces, HSE06 was 0.80 eV off on average (25% of their size), mostly too low. That failed our check, as it did no better between like cases than predicting no change. A defect's shift of the barrier had the measured sign in 9 of 9 cases in HSE06, as a median over sites, though 7 of those medians were under 0.1 eV. No formation energy or size of a shift was checked. Where this model's barriers differ from a real gate's, a defect inside the oxide can take another charge there, and its energy differs by about its charge times that. In r²SCAN, doubling the cell's area (at one k-point) lowered the formation energies of charged defects inside the oxide by 0.07 to 0.21 eV in HfO₂ (four cases, averaging 3.5% of their mean size) and by 0.4 to 0.5 eV in SiO₂ (three, 23%). It moved two in amorphous Al₂O₃ by −0.1 and +0.7 eV, the second of which had rebuilt the small cell's glass, and two at an interface by up to 0.06 eV. A harder search, from other random starts, agreed within 0.02 eV in 22 of 23 sampled cases, and lowered one O vacancy in a glass by 1.4 eV (23%). Both used only PET-MAD. Further starts from another learned potential lowered 5 of 50 cases by over 0.1 eV, by a median of 0.4 eV (19%) and up to 4.8, and the method says whether this case had those. No search annealed, so a lower form can still be missed, above all in a glass.", "notes": ["The barrier's shift is this form's, and not the defect's in general. In r²SCAN another form is 0.07 eV higher, and at this cell's density shifts it by +0.03 eV instead of −0.10.", "In r²SCAN and PBEsol the oxide's inner atoms hold a little charge at the Fermi level, in the tails of the electrode's states or in states of their own.", "With a free spin HSE06 makes a false magnet of this electrode (0.10 μB on its average atom), so its values here have no spin.", "In LAK the spins of far atoms differ from the clean stack's, which adds noise to that energy."], "conventions": "A formation energy exchanges atoms with O₂ molecules. Edges and peaks count from the Fermi level, and the near atoms' places from the defect, with z rising through the oxide from interface 1 to 2. The barrier runs from the Fermi level to the oxide's conduction edge. The bands' shift fades towards a far electrode because the two are shorted. The barrier's shift follows that of the bands back to the nearer interface, and a positive one raises the electrode's effective work function. A peak is one in the density of Kohn–Sham states on the oxide's atoms near the defect, between −5 and +2.8 eV, and isn't a charge transition level. An orbital of both spins that lay wholly on those atoms would count as two states.", "formation_energy_eV": {"HSE06": -4.72, "LAK": -4.71, "r²SCAN": -4.92, "PBEsol": -4.75}, "electron_barrier_of_the_clean_interface_eV": {"HSE06": 1.19, "LAK": 0.94, "r²SCAN": 0.91, "PBEsol": 0.75}, "shift_of_that_barrier_eV": {"HSE06": -0.11, "LAK": -0.12, "r²SCAN": -0.1, "PBEsol": -0.08}, "agreement_of_the_functionals": {"formation_energy": "the same sign in all, with a spread of 0.21 eV, or 4% of its mean size", "shift_of_the_barrier": "the same sign in all, with a spread of 0.04 eV, or 39% of its mean size"}, "relaxed_structure": {"r²SCAN": {"bonds_angstrom": {"O286": {"Al89": 1.85, "Hf113": 2.02, "Ti90": 2.22, "Ti88": 2.36}}, "new_bonds_between_host_atoms_angstrom": {"O109–Hf137": 2.56, "Hf113–O117": 2.2, "Hf113–O270": 2.46}, "broken_bonds_angstrom": {"Al89–Hf113": 3.73, "Hf113–O149": 3.22, "Hf130–O248": 2.98}, "largest_move_of_a_host_atom_angstrom": {"within 5 Å": 0.75, "beyond": 0.25}, "near_atoms_angstrom": {"O286": [0.0, 0.0, 0.0], "Al89": [0.77, -0.72, -1.52], "Hf113": [0.2, 0.7, 1.88], "Ti90": [-1.83, -0.71, -1.04], "Ti88": [0.61, 1.95, -1.17], "O179": [0.71, 2.49, 0.83], "O110": [1.65, -0.76, 2.11], "O149": [-2.4, -1.04, 1.14], "O114": [-1.73, 1.64, 1.63], "Al94": [-2.25, 2.15, -1.48], "Hf240": [-3.38, 0.75, 0.79], "Ti71": [-0.78, 0.75, -3.41], "O185": [0.6, -3.43, 0.86], "O177": [-0.97, -0.19, 3.57], "Ti82": [3.49, -0.65, -1.22], "Ti84": [0.7, -3.52, -1.14], "O117": [1.87, 1.59, 3.02]}}}, "other_minima_without_the_electronic_search": {"r²SCAN": [{"eV_higher": 0.07, "bonded_to": "three Ti and one Al"}, {"eV_higher": 0.2, "bonded_to": "three Ti, one Al and one Hf"}]}, "electrons": {"HSE06": {"oxide_edges_nearest_the_defect_in_the_clean_stack_eV": {"valence": -4.36, "conduction": 1.19}, "those_edges_as_the_layer_of_defects_shifts_them_eV": {"valence": -4.43, "conduction": 1.12}, "peaks_that_it_adds_in_that_gap": "none found", "bader_electrons_gained_by_the_electrode": -1.1, "bader_charges": {"O286": -1.53, "Al89": -0.34, "Hf113": 2.74, "Ti90": 1.18, "Ti88": 1.33}, "their_changes_from_the_clean_stack": {"Al89": 0.89, "Hf113": 0.47, "Ti90": 0.17, "Ti88": 0.11}, "shift_of_the_oxide's_bands_eV_by_distance_from_that_interface": {"4 Å": -0.09, "7 Å": -0.06, "9 Å": -0.04, "12 Å": -0.01, "14 Å": -0.01}}, "LAK": {"oxide_edges_nearest_the_defect_in_the_clean_stack_eV": {"valence": -3.65, "conduction": 0.94}, "those_edges_as_the_layer_of_defects_shifts_them_eV": {"valence": -3.72, "conduction": 0.86}, "peaks_that_it_adds_in_that_gap": "none found", "bader_electrons_gained_by_the_electrode": -1.1, "bader_charges": {"O286": -1.51, "Al89": -0.62, "Hf113": 2.74, "Ti90": 1.29, "Ti88": 1.43}, "their_changes_from_the_clean_stack": {"Al89": 0.9, "Hf113": 0.46, "Ti90": 0.14, "Ti88": 0.08}, "spin_on_the_near_atoms_muB": 0.68, "shift_of_the_oxide's_bands_eV_by_distance_from_that_interface": {"4 Å": -0.1, "7 Å": -0.07, "9 Å": -0.05, "12 Å": -0.02, "14 Å": -0.01}}, "r²SCAN": {"oxide_edges_nearest_the_defect_in_the_clean_stack_eV": {"valence": -3.54, "conduction": 0.91}, "those_edges_as_the_layer_of_defects_shifts_them_eV": {"valence": -3.6, "conduction": 0.85}, "peaks_that_it_adds_in_that_gap": "none found", "bader_electrons_gained_by_the_electrode": -1.08, "bader_charges": {"O286": -1.5, "Al89": -0.38, "Hf113": 2.69, "Ti90": 1.19, "Ti88": 1.32}, "their_changes_from_the_clean_stack": {"Al89": 0.88, "Hf113": 0.47, "Ti90": 0.15, "Ti88": 0.1}, "spin_on_the_near_atoms_muB": 0.21, "shift_of_the_oxide's_bands_eV_by_distance_from_that_interface": {"4 Å": -0.09, "7 Å": -0.06, "9 Å": -0.03, "12 Å": -0.01, "14 Å": -0.01}}, "PBEsol": {"oxide_edges_nearest_the_defect_in_the_clean_stack_eV": {"valence": -3.14, "conduction": 0.75}, "those_edges_as_the_layer_of_defects_shifts_them_eV": {"valence": -3.18, "conduction": 0.71}, "peaks_that_it_adds_in_that_gap": "none found", "bader_electrons_gained_by_the_electrode": -1.06, "bader_charges": {"O286": -1.46, "Al89": -0.17, "Hf113": 2.58, "Ti90": 1.1, "Ti88": 1.2}, "their_changes_from_the_clean_stack": {"Al89": 0.82, "Hf113": 0.45, "Ti90": 0.17, "Ti88": 0.12}, "spin_on_the_near_atoms_muB": 0.0, "shift_of_the_oxide's_bands_eV_by_distance_from_that_interface": {"4 Å": -0.08, "7 Å": -0.05, "9 Å": -0.03, "12 Å": -0.01, "14 Å": 0.0}}}, "run_times": ["survey of an interstitial's places with the learned potential PET-MAD (286 atoms): 179 s on 16 vCPUs (AMD EPYC).", "search of the defect's forms with the learned potential PET-MAD (286 atoms): 466 s on 16 vCPUs (AMD EPYC).", "relaxation with r²SCAN (285 atoms): 162 s on 16 vCPUs (AMD EPYC).", "single point with r²SCAN, 3 runs (285 to 286 atoms): 2,310 to 3,974 s each on 32 vCPUs (AMD EPYC).", "relaxation with r²SCAN, 7 runs (285 to 286 atoms): 1,019 to 3,264 s each on 32 vCPUs (AMD EPYC, Intel Xeon).", "relaxations with a learned potential, and not DFT (286 atoms): 13 s on one shared H100.", "single point with r²SCAN, 2 runs (285 to 286 atoms): 118 to 148 s each on one H200.", "single point with HSE06, 3 runs (285 to 286 atoms): 104 to 978 s each on one H200.", "single point with LAK, 2 runs (285 to 286 atoms): 2,824 to 3,416 s each on 32 vCPUs (AMD EPYC).", "single point with PBEsol, 2 runs (285 to 286 atoms): 959 to 1,307 s each on 32 vCPUs (Intel Xeon)."]}